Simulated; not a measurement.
{"formula": "C17H13F3N2O3S", "space_group": "P-1", "property": "electric field gradients and quadrupole couplings", "method": {"name": "r²SCAN+rVV10", "program": "dft", "known_error": "In our tests on 74 crystals, 83 quadrupole couplings of various elements lay typically 10% from the measured ones, and within 25% four times in five, though small ones can be far off."}, "notes": ["The gradients are for atoms at rest. Vzz is the tensor's principal value of largest size. A coupling is the size of eQVzz/h, for the isotope's tabulated quadrupole moment Q (Stone, IAEA, INDC(NDS)-0833, 2021). A site's number counts its element's sites in the structure's order.", "Our tests had no ²H, and no ¹⁴N in a molecule. Where water or a CH₃, NH₃ or NH₄ group turns, a measured coupling is an average, and can be far smaller.", "The remaining notes are on the crystal's structure and ground state.", "In a crystal of molecules, the gap in r²SCAN+rVV10 was typically 35 to 45% narrower than by G₀W₀ in our tests."], "caution": "Some of these results are doubtful; see the notes after them.", "values": {"sites": {"C1": {"Vzz_1e21_V_per_m2": 3.13, "asymmetry": 0.27}, "C2": {"Vzz_1e21_V_per_m2": -1.96, "asymmetry": 0.65}, "C3": {"Vzz_1e21_V_per_m2": -3.15, "asymmetry": 0.34}, "C4": {"Vzz_1e21_V_per_m2": -1.46, "asymmetry": 0.97}, "C5": {"Vzz_1e21_V_per_m2": -2.37, "asymmetry": 0.2}, "C6": {"Vzz_1e21_V_per_m2": -2.62, "asymmetry": 0.17}, "C7": {"Vzz_1e21_V_per_m2": 4.04, "asymmetry": 0.43}, "C8": {"Vzz_1e21_V_per_m2": -1.36, "asymmetry": 0.23}, "C9": {"Vzz_1e21_V_per_m2": 3.21, "asymmetry": 0.05}, "C10": {"Vzz_1e21_V_per_m2": 3.27, "asymmetry": 0.28}, "C11": {"Vzz_1e21_V_per_m2": -2.12, "asymmetry": 0.55}, "C12": {"Vzz_1e21_V_per_m2": 3.7, "asymmetry": 0.05}, "C13": {"Vzz_1e21_V_per_m2": 3.16, "asymmetry": 0.05}, "C14": {"Vzz_1e21_V_per_m2": -4.31, "asymmetry": 0.89}, "C15": {"Vzz_1e21_V_per_m2": -4.13, "asymmetry": 0.02}, "C16": {"Vzz_1e21_V_per_m2": 2.78, "asymmetry": 0.16}, "C17": {"Vzz_1e21_V_per_m2": 4.35, "asymmetry": 0.57}, "H1": {"Vzz_1e21_V_per_m2": 2.86, "asymmetry": 0.06, "isotope": "2H", "quadrupole_coupling_size_MHz": 0.198, "highest_NQR_line_MHz": 0.151}, "H2": {"Vzz_1e21_V_per_m2": 3.17, "asymmetry": 0.01, "isotope": "2H", "quadrupole_coupling_size_MHz": 0.219, "highest_NQR_line_MHz": 0.165}, "H3": {"Vzz_1e21_V_per_m2": 2.69, "asymmetry": 0.03, "isotope": "2H", "quadrupole_coupling_size_MHz": 0.186, "highest_NQR_line_MHz": 0.141}, "H4": {"Vzz_1e21_V_per_m2": 2.63, "asymmetry": 0.01, "isotope": "2H", "quadrupole_coupling_size_MHz": 0.182, "highest_NQR_line_MHz": 0.137}, "H5": {"Vzz_1e21_V_per_m2": 2.69, "asymmetry": 0.07, "isotope": "2H", "quadrupole_coupling_size_MHz": 0.186, "highest_NQR_line_MHz": 0.143}, "H6": {"Vzz_1e21_V_per_m2": 2.89, "asymmetry": 0.06, "isotope": "2H", "quadrupole_coupling_size_MHz": 0.2, "highest_NQR_line_MHz": 0.153}, "H7": {"Vzz_1e21_V_per_m2": 2.66, "asymmetry": 0.07, "isotope": "2H", "quadrupole_coupling_size_MHz": 0.184, "highest_NQR_line_MHz": 0.142}, "H8": {"Vzz_1e21_V_per_m2": 2.88, "asymmetry": 0.06, "isotope": "2H", "quadrupole_coupling_size_MHz": 0.199, "highest_NQR_line_MHz": 0.152}, "H9": {"Vzz_1e21_V_per_m2": 2.55, "asymmetry": 0.09, "isotope": "2H", "quadrupole_coupling_size_MHz": 0.176, "highest_NQR_line_MHz": 0.136}, "H10": {"Vzz_1e21_V_per_m2": 2.77, "asymmetry": 0.06, "isotope": "2H", "quadrupole_coupling_size_MHz": 0.191, "highest_NQR_line_MHz": 0.147}, "H11": {"Vzz_1e21_V_per_m2": 2.87, "asymmetry": 0.05, "isotope": "2H", "quadrupole_coupling_size_MHz": 0.199, "highest_NQR_line_MHz": 0.151}, "H12": {"Vzz_1e21_V_per_m2": 2.75, "asymmetry": 0.04, "isotope": "2H", "quadrupole_coupling_size_MHz": 0.19, "highest_NQR_line_MHz": 0.144}, "H13": {"Vzz_1e21_V_per_m2": 2.84, "asymmetry": 0.07, "isotope": "2H", "quadrupole_coupling_size_MHz": 0.196, "highest_NQR_line_MHz": 0.151}, "O1": {"Vzz_1e21_V_per_m2": 11.5, "asymmetry": 0.37, "isotope": "17O", "quadrupole_coupling_size_MHz": 7.15, "highest_NQR_line_MHz": 2.09}, "O2": {"Vzz_1e21_V_per_m2": 11.7, "asymmetry": 0.32, "isotope": "17O", "quadrupole_coupling_size_MHz": 7.27, "highest_NQR_line_MHz": 2.14}, "O3": {"Vzz_1e21_V_per_m2": 11.6, "asymmetry": 0.35, "isotope": "17O", "quadrupole_coupling_size_MHz": 7.18, "highest_NQR_line_MHz": 2.1}, "N1": {"Vzz_1e21_V_per_m2": -3.15, "asymmetry": 0.3, "Vzz_axis": "at 87° to its shortest bond (to C)", "isotope": "14N", "quadrupole_coupling_size_MHz": 1.55, "highest_NQR_line_MHz": 1.28}, "N2": {"Vzz_1e21_V_per_m2": -9.72, "asymmetry": 0.17, "Vzz_axis": "at 62° to its shortest bond (to C)", "isotope": "14N", "quadrupole_coupling_size_MHz": 4.8, "highest_NQR_line_MHz": 3.81}, "S": {"Vzz_1e21_V_per_m2": 2.87, "asymmetry": 0.23, "isotope": "33S", "quadrupole_coupling_size_MHz": 4.81, "highest_NQR_line_MHz": 2.43}, "F1": {"Vzz_1e21_V_per_m2": 27.2, "asymmetry": 0.02}, "F2": {"Vzz_1e21_V_per_m2": 27.3, "asymmetry": 0.01}, "F3": {"Vzz_1e21_V_per_m2": 27.1, "asymmetry": 0.01}}}, "structure": {"cell": {"a": 7.469, "b": 10.021, "c": 11.788, "alpha": 81.02, "beta": 79.85, "gamma": 74.89}, "sites": [["C", "2i", 0.0541, 0.3786, 0.3512], ["C", "2i", 0.0629, 0.3078, 0.4636], ["C", "2i", 0.0618, 0.7749, 0.4834], ["C", "2i", 0.0557, 0.0222, 0.8059], ["C", "2i", 0.0725, 0.8865, 0.8729], ["C", "2i", 0.0707, 0.7777, 0.9327], ["C", "2i", 0.1498, 0.8983, 0.1913], ["C", "2i", 0.1595, 0.8503, 0.43], ["C", "2i", 0.1832, 0.4566, 0.3037], ["C", "2i", 0.2017, 0.3169, 0.5268], ["C", "2i", 0.2635, 0.9409, 0.3641], ["C", "2i", 0.3215, 0.4641, 0.3662], ["C", "2i", 0.3307, 0.3939, 0.4776], ["C", "2i", 0.3426, 0.062, 0.1822], ["C", "2i", 0.3815, 0.4047, 0.9206], ["C", "2i", 0.4452, 0.1263, 0.2329], ["C", "2i", 0.457, 0.0872, 0.3501], ["H", "2i", 0.0543, 0.6267, 0.697], ["H", "2i", 0.0663, 0.6839, 0.9887], ["H", "2i", 0.1221, 0.0138, 0.7158], ["H", "2i", 0.126, 0.0845, 0.8431], ["H", "2i", 0.1611, 0.7939, 0.2367], ["H", "2i", 0.174, 0.5129, 0.218], ["H", "2i", 0.2187, 0.8915, 0.1022], ["H", "2i", 0.2064, 0.2643, 0.6141], ["H", "2i", 0.3303, 0.0807, 0.0906], ["H", "2i", 0.4205, 0.5266, 0.3287], ["H", "2i", 0.4372, 0.3987, 0.5274], ["H", "2i", 0.4585, 0.8719, 0.6045], ["H", "2i", 0.5178, 0.2005, 0.1814], ["O", "2i", 0.1326, 0.3345, 0.8288], ["O", "2i", 0.3718, 0.1492, 0.9158], ["O", "2i", 0.4576, 0.2844, 0.7326], ["N", "2i", 0.2537, 0.9697, 0.2472], ["N", "2i", 0.3662, 0.9972, 0.4148], ["S", "2i", 0.329, 0.2794, 0.8401], ["F", "2i", 0.2662, 0.4177, 0.0215], ["F", "2i", 0.362, 0.5301, 0.8588], ["F", "2i", 0.4419, 0.6376, 0.0553]], "relaxed_in": "r²SCAN+rVV10", "starting_structure": "a measured one from the Crystallography Open Database"}, "ground_state": {"method": "r²SCAN+rVV10", "program": "dft", "energy_above_hull_meV_per_atom": 394, "magnetic_order": "none"}, "notes_on_the_results": {"notes": ["By Löwdin's projections, N1's p orbital along the axis of Vzz holds 1.38 electrons, and the two across it 1.21 each on average; N2's p orbital along the axis of Vzz holds 1.61 electrons, and the two across it 1.13 each on average. These counts move charge from anions to cations, so they compare only between sites with like neighbours, and to about 0.03 electron. In our tests such counts followed large changes of a gradient, but not always those of about 10%.", "Where the asymmetry is near 1, Vzz's sign and axis say little.", "The remaining notes are on the crystal's structure and ground state.", "Its volume ends 5% smaller than in the measured structure from which it began. The calculation leaves out thermal and zero-point expansion."]}, "run_times": {"this_property": ["r²SCAN+rVV10 single point with electric field gradients (78 atoms, 60 k-points): 32 s on 16 vCPUs (AMD EPYC).", "r²SCAN+rVV10 single point (78 atoms, 60 k-points): 97 s on 16 vCPUs (Intel Xeon).", "Together these used 34 vCPU-minutes."]}}